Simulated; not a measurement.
{"formula": "BiCrSe3", "space_group": "P2_1/m", "property": "lattice thermal conductivity", "of": {"temperature_K": 600}, "method": {"name": "the phonons' Boltzmann equation with three-phonon, four-phonon and isotope scattering but none by spins, and wave-like tunnelling between branches, on forces from r²SCAN+rVV10", "program": "The DFT code, phono3py 4.13 and FourPhonon 1.3, with our own scripts for the force constants", "known_error": "In our test of r²SCAN+rVV10 near 300 K on 14 crystals of layers or chains, and none of molecules, it was typically a factor of 1.4 from the measured value, and mostly too high. None of those was a metal or a magnet, or held hydrogen."}, "notes": ["The crystal is taken as perfectly ordered, and any mixing of its elements on one kind of site, as in a solid solution, would usually lower the conductivity, and greatly if their masses differ widely.", "The conductivity is a mean over directions, for the perfect lattice as it is at 0 K, whether or not that survives to this temperature.", "Across weak bonds the value is the least sure: in three layered crystals, other random supercells moved it by 11 to 24%, and the ratio of the best direction to the worst by up to 37%.", "The forces are those of the ferromagnetic state that was calculated, at 0 K. Heat that the spins carry is left out, and so is their scattering of phonons. That scattering would lower the lattice's part, above all where the spins are disordered. In our test at 300 K, MnF₂, MnO and MnTe, and NiO and Fe₂O₃ with a U, came out at 0.7 to 1.4 times their measured conductivities, but Cr₂O₃ at 3.4 times.", "The strongest bonds set the cubic forces' share, which says little of a loosely held atom.", "The carriers' medians are weighted by the heat that each mode carries, and that of the free path needn't be the product of the other two. These medians follow whichever modes still carry the heat, so more scattering can raise them.", "The carriers' speed along a direction is only its part that way, and the figures that name no direction are of the mean.", "Branches are counted from the lowest at each wavevector.", "The phonons' mesh has 945 wavevectors, and a listed mode's share of the heat is that of all its equivalent wavevectors together. The modes nearest Γ also stand for the longer waves that the mesh misses, so their shares, and those of the lowest frequencies, depend on the mesh.", "Tunnelling between branches is in the conductivity, and is left out of the shares of the heat and of the medians.", "An element's sites are numbered in the order in which the structure lists them.", "The heat capacity and the diffusivity too are the vibrations' alone.", "Wavevectors q are in the reciprocal axes of the conventional cell.", "The vibrations are calculated without spin–orbit coupling, which can shift them with such heavy atoms.", "The remaining notes are on the crystal's structure and ground state.", "Without spin–orbit coupling, the gap in r²SCAN+rVV10 of a compound of Pb, Bi or Po can be far wider than the real one, as it is in PbTe and Bi₂Te₃.", "With spin–orbit coupling a gap in r²SCAN+rVV10 is usually too narrow, so it needn't be nearer the real one than the gap without.", "r²SCAN+rVV10 can choose the wrong magnetic order, or give one to a crystal that really has none."], "caution": "Some of these results are doubtful; see the notes after them.", "values": {"conductivity_W_per_m_K": 2.2, "conductivity_by_axis_W_per_m_K": {"a": 2.6, "b": 3.5, "c": 0.52}, "isotopically_pure_conductivity_W_per_m_K": 2.2, "conductivity_in_100_nm_grains_W_per_m_K": 1.4, "conductivity_by_axis_within_one_100_nm_grain_W_per_m_K": {"a": 1.5, "b": 2.5, "c": 0.29}, "frequency_below_which_heat_is_carried_in_100_nm_grains_cm-1": {"50%": 38, "90%": 103}, "percent_of_heat_by_the_lowest_three_branches_in_100_nm_grains": 69, "lattice_thermal_diffusivity_mm2_per_s": 1.3, "isochoric_heat_capacity_MJ_per_m3_K": 1.64, "heat_carriers": {"median_free_path_nm": 43, "median_speed_km_per_s": 1.8, "median_lifetime_ps": 21, "percent_of_heat_capacity_that_carries_half_the_heat": 0.73}, "heat_carriers_along_the_best_direction": {"median_speed_km_per_s": 1.5, "median_lifetime_ps": 14, "percent_of_heat_capacity_that_carries_half_the_heat": 0.91}, "heat_carriers_along_the_worst_direction": {"median_speed_km_per_s": 1.1, "median_lifetime_ps": 68, "percent_of_heat_capacity_that_carries_half_the_heat": 0.06}, "frequency_below_which_heat_is_carried_cm-1": {"50%": 29, "90%": 84}, "percent_of_heat_by_frequency_cm-1": {"0 to 20": 26, "20 to 40": 44, "40 to 60": 13, "60 to 80": 6, "80 to 100": 3, "100 to 120": 3, "over 120": 4}, "percent_of_heat_by_branch": {"1": 21, "2": 27, "3": 31, "4": 3, "5": 3, "6": 2, "7 to 30": 12}, "modes_that_carry_the_most_heat": [{"branch": 3, "at": "q = (1/9, 0, 0)", "equivalent_wavevectors": 2, "frequency_cm-1": 20, "speed_km_per_s": 3.6, "lifetime_ps": 94, "percent_of_heat": 3.8}, {"branch": 3, "at": "q = (0, 1/15, 1/7)", "equivalent_wavevectors": 4, "frequency_cm-1": 23, "speed_km_per_s": 3.3, "lifetime_ps": 45, "percent_of_heat": 2.8}, {"branch": 3, "at": "q = (0, 1/15, 0)", "equivalent_wavevectors": 2, "frequency_cm-1": 21, "speed_km_per_s": 3.5, "lifetime_ps": 60, "percent_of_heat": 2.6}, {"branch": 3, "at": "q = (1/9, 1/15, 0)", "equivalent_wavevectors": 4, "frequency_cm-1": 29, "speed_km_per_s": 3.4, "lifetime_ps": 37, "percent_of_heat": 2.5}, {"branch": 3, "at": "q = (1/9, 0, −1/7)", "equivalent_wavevectors": 2, "frequency_cm-1": 22, "speed_km_per_s": 3.2, "lifetime_ps": 79, "percent_of_heat": 2.2}, {"branch": 2, "at": "q = (1/9, 0, 0)", "equivalent_wavevectors": 2, "frequency_cm-1": 12, "speed_km_per_s": 2.1, "lifetime_ps": 130, "percent_of_heat": 1.9}, {"branch": 3, "at": "q = (1/9, 1/15, 1/7)", "equivalent_wavevectors": 4, "frequency_cm-1": 30, "speed_km_per_s": 3.2, "lifetime_ps": 32, "percent_of_heat": 1.7}, {"branch": 3, "at": "q = (1/9, 1/15, −1/7)", "equivalent_wavevectors": 4, "frequency_cm-1": 29, "speed_km_per_s": 3.2, "lifetime_ps": 30, "percent_of_heat": 1.5}], "heat_capacity_weighted_anharmonic_linewidth_percent_of_frequency": 2.6, "cubic_forces_at_classical_thermal_displacements_percent_of_harmonic": 25, "four_phonon_percent_of_heat_carrying_phonons_scattering": 8, "tunnelling_percent_of_conductivity": 5}, "structure": {"cell": {"a": 6.866, "b": 3.844, "c": 9.473, "beta": 90.4}, "sites": [["Bi", "2e", 0.0803, 0.25, 0.2009], ["Cr", "2e", 0.4256, 0.25, 0.8296], ["Se", "2e", 0.125, 0.25, 0.6557], ["Se", "2e", 0.4416, 0.25, 0.3244], ["Se", "2e", 0.704, 0.25, 0.0123]], "relaxed_in": "r²SCAN+rVV10", "starting_structure": "a calculated one from the Alexandria database"}, "ground_state": {"method": "r²SCAN+rVV10", "program": "dft", "energy_above_hull_meV_per_atom": 60, "magnetic_order": "ferromagnetic"}, "notes_on_the_results": {"notes": ["The force constants were fitted to the forces in 142 randomly displaced supercells, without the long-range forces of Born charges, which couldn't be calculated.", "The conductivity would be 10% higher without four-phonon scattering, and 4% lower in the relaxation-time approximation.", "Our own correction for the longest sound waves, which phono3py's mesh samples poorly, gives 13% of the conductivity.", "The grains' walls are taken to scatter every phonon. The conductivity in grains includes 0.10 W/(m K) of tunnelling, which was calculated again with the walls' scattering added to the modes' widths. The values by axis within one grain include tunnelling.", "Tunnelling isn't calculated again for the mean values without four-phonon scattering and with one isotope of each element, but is held at 0.10 W/(m K).", "By the fitted force constants, the lowest optical mode at Γ is 43 cm⁻¹, moving the atoms mostly along b, with 79% of its kinetic energy on Bi and 21% on Se (19% on Se1); and the lowest mode of the waves that double the cell, at q = (0, 0, 1/2), is 12 cm⁻¹, moving the atoms mostly along b, with 47% of its kinetic energy on Se (16% on Se1 and 16% on Se3), 43% on Bi and 10% on Cr. Under 40 cm⁻¹ the fit can be off by tens of cm⁻¹, and can hide a weak instability. A mode can be low because its atoms are heavy, so these shares needn't show which atom is held most loosely.", "A separate calculation of its harmonic spectrum, by frozen waves, found no imaginary mode at its own wavevectors.", "The remaining notes are on the crystal's structure and ground state.", "The crystal lies 60 meV per atom above another structure of this formula, one built by analogy with a form of CrSbSe₃, in space group Pnma."]}, "run_times": {"this_property": ["Drawing of randomly displaced supercells: 2 s on 4 vCPUs (AMD EPYC).", "r²SCAN+rVV10 single point, 146 runs (spin-polarised): from 38 s (30 atoms, 36 k-points) to 2.1 min (50 atoms, 24 k-points) on 16 vCPUs (AMD EPYC), summing to 3.0 h.", "PBEsol+U single point, 12 runs (10 atoms, spin-polarised): from 10 s (24 k-points, light settings) to 23 s (36 k-points) on 4 vCPUs (AMD EPYC), summing to 3.4 min.", "PBEsol+U search for the lowest filling of the orbitals, 2 runs (10 atoms, 12 k-points, spin-polarised, light settings): 8 to 11 s each on 4 vCPUs (AMD EPYC).", "PBEsol+U relaxation, 2 runs (10 atoms, spin-polarised): 28 s (360 k-points, 2 steps) and 38 s (144 k-points, 9 steps) on 16 vCPUs (AMD EPYC).", "PBEsol+U single point with band energies, 4 runs (10 atoms, 360 k-points, spin-polarised): from 25 s (bands at 84 k-points) to 36 s (bands at 40 k-points) on 16 vCPUs (AMD EPYC), summing to 1.9 min.", "phono3py and FourPhonon, phonon Boltzmann transport with three-phonon scattering and randomly sampled four-phonon processes, after a fit of force constants to given forces (10 atoms, 945 three-phonon q-points): 5.0 min on 16 vCPUs (Intel Xeon).", "Together these used 51 vCPU-hours."]}}